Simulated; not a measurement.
{"formula": "CaBi3", "space_group": "P-1", "property": "relaxed structure and formation energy", "method": {"name": "r²SCAN+rVV10", "program": "dft"}, "notes": ["A learned potential took the relaxation's first steps, and DFT finished it. No distortion of lower symmetry was looked for, except any that an order of spins or orbitals brings, so the crystal may be unstable against one.", "The values with spin–orbit coupling rest on a further run, with no atom moved. All the others leave it out.", "The hull is built from a list of measured and predicted phases of these elements, in the same method. Most of those were relaxed by a learned potential and then loosely by DFT, which in a few left the potential's cell as it was.", "Without spin–orbit coupling, which lowers free atoms of Tl, Pb, Bi and Po, the cohesive energy is too high.", "The states at the Fermi level are averaged over about 0.1 eV.", "A label such as Bi1 counts that element's sites, in the structure's order.", "The crystal's structure is within 0.1 Å of space group C2/m.", "The formation energy is relative to fcc Ca and rhombohedral Bi."], "structure": {"cell": {"a": 6.393, "b": 6.621, "c": 6.624, "alpha": 80.46, "beta": 74.4, "gamma": 74.39}, "sites": [["Ca", "2i", 0.2131, 0.1612, 0.1594], ["Bi", "2i", 0.2501, 0.541, 0.5406], ["Bi", "2i", 0.269, 0.0692, 0.6564], ["Bi", "2i", 0.2698, 0.6579, 0.0689]], "relaxed_in": "r²SCAN+rVV10", "before_relaxation": {"source": "a guess, made by putting other elements into another crystal's structure, and relaxing or resizing it with learned potentials", "space_group": "P-1", "cell": {"a": 6.474, "b": 6.598, "c": 6.664, "alpha": 82.12, "beta": 76.39, "gamma": 74}, "sites": [["Ca", "2i", 0.2176, 0.1809, 0.1329], ["Bi", "2i", 0.2513, 0.5573, 0.5291], ["Bi", "2i", 0.262, 0.0815, 0.6297], ["Bi", "2i", 0.2746, 0.6719, 0.0643]]}}, "values": {"formation_energy_eV_per_atom": -0.415, "energy_above_hull_meV_per_atom": 66, "cohesive_energy_eV_per_atom": 2.88, "band_gap_eV": 0.0, "states_at_fermi_level_per_eV_per_atom": 0.29, "unenhanced_sommerfeld_coefficient_mJ_per_K2_per_mol_of_atoms": 0.69, "density_g_per_cm3": 8.56, "volume_Å3_per_atom": 32.35, "magnetic_order": "none", "formation_energy_with_spin_orbit_eV_per_atom": -0.408, "band_gap_with_spin_orbit_eV": 0.0, "states_at_fermi_level_with_spin_orbit_per_eV_per_atom": 0.29, "dimensions_of_bonding": 3, "is_polar": false, "nearest_neighbours_Å": {"Bi–Bi": 3.01, "Ca–Bi": 3.34}, "neighbours": {"Ca": "10 Bi at 3.34 to 3.94 Å and 1 Ca at 3.95 Å [2 more Bi at 4.42 to 4.43 Å]", "Bi1": "6 Bi (3 at 3.01 to 3.07 and 3 at 3.57 to 3.75 Å) and 2 Ca at 3.41 and 3.94 Å [2 more Ca at 4.42 to 4.43 Å]", "Bi2": "4 Bi (2 at 3.07 to 3.12 and 2 at 3.52 to 3.58 Å) and 4 Ca at 3.34 to 3.69 Å", "Bi3": "4 Bi (2 at 3.07 to 3.12 and 2 at 3.52 to 3.58 Å) and 4 Ca at 3.34 to 3.67 Å"}, "lowest_mixture_of_other_formulas": [{"formula": "CaBi2", "space_group": "Cmcm", "share_of_atoms": 0.75, "formation_energy_eV_per_atom": -0.641, "structure_is_from": "the Materials Project"}, {"formula": "Bi", "share_of_atoms": 0.25}], "energy_above_that_mixture_meV_per_atom": 66}, "measured": ["Measured on Bi3Ca (phase not stated): band gap 0 eV (a metal, no gap).", "Measured on CaBi3 (Pm-3m): band gap 0 eV (a metal, no gap)."], "notes_on_the_results": {"notes": ["Another structure of this formula, one from the Materials Project in space group Pm-3m, lies 10 meV per atom below the crystal. That structure has a formation energy of −0.425 eV per atom and 30.1 Å³ per atom, and is listed with 4 atoms in its primitive cell. On its own mesh of k-points, that structure's gap is zero in r²SCAN+rVV10.", "No moments survive from a start with parallel spins.", "Its electrons could fill whole bands, but these overlap the next by at least 1.43 eV."], "on_the_method": {"known_error": "On compounds with a large volume per atom in our tests, it missed measured formation enthalpies by 0.06 eV per atom and volumes by 1.7% on average. Its competing phases and elements may have used any of our builds. Put on one zero, their energies agreed within 0.13 meV per atom in nine of ten, but about one magnetic run in fifty ended in another state."}}, "run_times": {"relaxation_and_ground_state": ["The learned potential PET-MAD, first guess at the structure, which DFT may not use (8 atoms): 13 s on 4 vCPUs (AMD EPYC).", "r²SCAN+rVV10 single point (8 atoms, 36 k-points, spin-polarised): 11 s on 4 vCPUs (AMD EPYC).", "r²SCAN+rVV10 single point, 2 runs (8 atoms, 140 k-points, light settings): 4 s and 14 s (spin-polarised) on 16 vCPUs.", "r²SCAN+rVV10 relaxation, 3 runs (8 atoms): from 20 s (168 k-points, 10 steps) to 96 s (384 k-points, 9 steps) on 16 vCPUs, summing to 3.3 min.", "r²SCAN+rVV10 single point with band energies (8 atoms, 175 k-points, bands at 502 k-points): 25 s on 16 vCPUs (Intel Xeon).", "r²SCAN+rVV10 single point with density of states (8 atoms, 80 k-points, 640-point k-mesh for the density of states): 12 s on 16 vCPUs (Intel Xeon).", "r²SCAN+rVV10+SOC single point with density of states (8 atoms, 80 k-points, 640-point k-mesh for the density of states): 66 s on 16 vCPUs (Intel Xeon).", "Together these used 86 vCPU-minutes."]}}